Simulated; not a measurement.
{"formula": "LaCu", "space_group": "Pm-3m", "property": "relaxed structure and formation energy", "method": {"name": "r²SCAN", "program": "dft", "known_error": "On alloys and other crystals with few anions or none in our tests, it missed measured formation enthalpies by 0.05 eV per atom and volumes by 1.5% on average. Its competing phases and elements may have used any of our builds. Put on one zero, their energies agreed within 0.13 meV per atom in nine of ten, but about one magnetic run in fifty ended in another state."}, "notes": ["A learned potential took the relaxation's first steps, and DFT finished it. No distortion of lower symmetry was looked for, except any that an order of spins or orbitals brings, so the crystal may be unstable against one.", "The hull is built from a list of measured and predicted phases of these elements, in the same method. Most of those were relaxed by a learned potential and then loosely by DFT, which in a few left the potential's cell as it was.", "In our tests the cohesive energies of 22 transition metals missed by 0.4 eV per atom on average, and a compound carries its elements' errors in proportion.", "The states at the Fermi level are averaged over about 0.1 eV.", "The formation energy is relative to double hcp La and fcc Cu."], "values": {"formation_energy_eV_per_atom": -0.11, "energy_above_hull_meV_per_atom": 52, "cohesive_energy_eV_per_atom": 4.02, "band_gap_eV": 0.0, "states_at_fermi_level_per_eV_per_atom": 0.68, "unenhanced_sommerfeld_coefficient_mJ_per_K2_per_mol_of_atoms": 1.61, "density_g_per_cm3": 6.92, "volume_Å3_per_atom": 24.29, "magnetic_order": "none", "dimensions_of_bonding": 3, "is_polar": false, "nearest_neighbours_Å": {"La–Cu": 3.16}, "neighbours": {"La": "8 Cu at 3.16 Å and 6 La at 3.65 Å", "Cu": "8 La at 3.16 Å [cube]"}, "shortest_distances_of_other_pairs_Å": {"Cu–Cu": 3.65}, "lowest_mixture_of_other_formulas": [{"formula": "La2Cu", "space_group": "Pnma", "share_of_atoms": 0.5, "formation_energy_eV_per_atom": -0.115, "structure_is_by_analogy": true}, {"formula": "LaCu2", "space_group": "P6/mmm", "share_of_atoms": 0.5, "formation_energy_eV_per_atom": -0.195, "structure_is_from": "the Materials Project"}], "energy_above_that_mixture_meV_per_atom": 45}, "structure": {"cell": {"a": 3.649}, "sites": [["La", "1a", 0, 0, 0], ["Cu", "1b", 0.5, 0.5, 0.5]], "relaxed_in": "r²SCAN", "before_relaxation": {"source": "a calculated one from the Alexandria database", "space_group": "Pm-3m", "cell": {"a": 3.655}, "sites": [["La", "1a", 0, 0, 0], ["Cu", "1b", 0.5, 0.5, 0.5]]}}, "notes_on_the_results": {"notes": ["The crystal lies 52 meV per atom above another structure of this formula, one from the Materials Project in space group Pnma. That structure has a formation energy of −0.162 eV per atom and 24.7 Å³ per atom, and is listed with 8 atoms in its primitive cell. On its own mesh of k-points, that structure's gap is zero in r²SCAN. The Materials Project or the COD lists a sample in that space group.", "The relaxed crystal is itself among the listed phases, one built by analogy with a form of SmCu.", "No lower state came from starting with parallel or opposed spins."]}, "run_times": {"relaxation_and_ground_state": ["The learned potential PET-MAD, first guess at the structure, which DFT may not use (2 atoms): 14 s on 4 vCPUs (AMD EPYC).", "r²SCAN single point, 8 runs: from 5 s (2 atoms, 1,024 k-points, light settings) to 30 s (2 atoms, 1,024 k-points, spin-polarised, light settings) on 4 vCPUs (Intel Xeon), summing to 84 s.", "r²SCAN relaxation, 2 runs (2 atoms, 4 steps): 9 s (2,048 k-points) and 13 s (4,394 k-points) on 4 vCPUs (Intel Xeon).", "r²SCAN single point with band energies (2 atoms, 11×11×11 k-mesh, bands at 176 k-points): 6 s on 4 vCPUs (Intel Xeon).", "Together these used 8.4 vCPU-minutes."]}}